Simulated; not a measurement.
{"formula": "TiCrGaC", "space_group": "P-6m2", "property": "magnetic ground state among collinear orders", "method": {"name": "r²SCAN", "program": "dft", "known_error": "On metals of V to Ni other than oxides and halides in our tests, it told rightly whether a magnet has a net moment or is an antiferromagnet in 82 of 96, made strong magnets' net moments 14% too large on average, and gave moments to 13 of 22 that have no magnetic order. Its competing phases and elements may have used any of our builds. Put on one zero, their energies agreed within 0.13 meV per atom in nine of ten, but about one magnetic run in fifty ended in another state."}, "notes": ["The moments are spins alone, and a site's is that within a sphere whose radius is about 0.4 of its atom's shortest bond.", "A label such as Ga1 counts that element's sites, in the structure's order.", "Moments that are too large can reverse the polarisation's sign, as they do in iron.", "r²SCAN puts the magnetic metals Cr, Fe and Co too low in energy beside many of their compounds, so one that has been made can seem unstable, most of all where that element is among its competing phases.", "In our tests r²SCAN made most magnetic metals' net moments too large, a few by over half. A weak moment can be several times too large, and even a large one may not be real."], "caution": "Some of these results are doubtful; see the notes after them.", "structure": {"cell": {"a": 3.008, "c": 12.914}, "sites": [["Ti", "2g", 0, 0, 0.3303], ["Cr", "2h", "1/3", "2/3", 0.1617], ["Ga", "1a", 0, 0, 0], ["Ga", "1d", "1/3", "2/3", 0.5], ["C", "2i", "2/3", "1/3", 0.2378]], "relaxed_in": "r²SCAN", "starting_structure": "a calculated one from the Open Quantum Materials Database"}, "values": {"magnetic_order": "ferromagnetic", "kind_of_order_is_decided_in_this_method": false, "net_moment_μB_per_formula_unit": 1.72, "magnetisation_T": 0.4, "site_moments_μB": {"Ti": -0.13, "Cr": 1.76, "Ga1": -0.09, "C": -0.1}, "spin_polarisation_at_fermi_level_percent": -6, "list_of_orders": [{"order": "parallel spins", "energy_meV_per_magnetic_atom": 0}, {"order": "spins opposed in none of the Cr–Cr pairs at 3.01 Å, none at 5.21 Å and all at 8.74 Å", "energy_meV_per_magnetic_atom": 0.7}, {"order": "spins opposed in 1/3 of the Cr–Cr pairs at 3.01 Å, 2/3 at 5.21 Å and none at 8.74 Å", "energy_meV_per_magnetic_atom": 32}, {"order": "spins opposed in 2/3 of the Cr–Cr pairs at 3.01 Å, 2/3 at 5.21 Å and all at 8.74 Å", "energy_meV_per_magnetic_atom": 38}]}, "ground_state": {"method": "r²SCAN", "program": "dft", "energy_above_hull_meV_per_atom": 73}, "notes_on_the_results": {"notes": ["By their coarse meshes of k-points, the list's energies can be several meV off.", "The polarisation is averaged over about 0.1 eV, and is negative since it favours the minority spin.", "The magnetic order is undecided, since the lowest states are too close to rank with confidence. The values are for one of them.", "This is the lowest state found from 17 collinear starts. The list's distances and energies, per Cr, are from rougher runs with fewer k-points, on the structure relaxed from parallel spins. The list leaves out further states, from +41 up."]}}